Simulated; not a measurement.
{"property": "capture of carriers at a defect's level", "host": "monoclinic ZrO₂", "formula": "ZrO2", "space_group": "P2_1/c", "defect": "an interstitial C", "symbol": "C_i", "level": "(+4/+3)", "method": "Every value is calculated by DFT, and not measured, in our plane-wave PAW DFT code. Each is under its method's name: the screened hybrid HSE06; DD-r²SCAN, which is r²SCAN with a share of 1/ε∞ = 0.206 of unscreened exact exchange; the middle-range hybrid HISS; or plain r²SCAN, whose gap is too narrow. The cell has 144 sites, on r²SCAN's lattice, with one mean-value k-point and smooth cutoffs centred on 510 eV (HSE06 and HISS) and 540 eV (DD-r²SCAN and r²SCAN). Each charge's start came from a search of many sites, shapes and spins in r²SCAN and HSE06. HSE06 relaxed those starts. To find two states that a downhill path joins, one charge's structure is then given the other charge and relaxed. Each method relaxed both states at those spins, and followed each along the line through the minima, with closed shells kept unpolarised. Lower electronic states were searched for at both minima's structures, and not at the other points. The points take a looser SCF tolerance than the default, which moved a test's energy by under 0.2 meV. Where the carrier leaves its orbital on the defect, the difference of the two curves is extended as a straight line. Levels have Kumagai and Oba's correction (Phys. Rev. B 89, 195205), and count from that method's own band edges. The ions beyond the cell are added, as a second vibration that a point charge displaces, to the relaxation energies, Huang–Rhys factors, light, barriers and cross-sections. Cross-sections follow Alkauskas, Yan and Van de Walle (Phys. Rev. B 90, 075202), on each method's anharmonic curves. All take HSE06's electron–phonon coupling with the bands within 26 meV of the edge, uncorrected for the cell's charge, and a point charge's Sommerfeld factor at HSE06's harmonic mean mass. That analysis is by our own code. There is no spin–orbit coupling, dispersion term, vibrational entropy or narrowing of the gap by vibrations.", "lab_check": {"result": "This kind missed most of the marks that were set before it was compared with measurements. Only its levels passed. The figures are HSE06's, mostly for Si, Ge and GaN, and no gate oxide or silicon nitride was checked.", "levels": "Passed in HSE06 and DD-r²SCAN, and missed in the other two. 55 of 57 were found, and missed by 0.13 eV on average (10% of the gap), and by up to 0.67. DD-r²SCAN's missed by 0.13, HISS's by 0.18 and r²SCAN's by 0.28. Differences within a host missed by 0.14 eV, which is 90% of their mean size, though those over 0.2 eV had the right sign in 93% of pairs. The only three in oxides (Ga₂O₃ and ZnO) were all about 0.4 eV too shallow (34 to 71% of their depth). HSE06's gaps of GaN and AlN are 8% too narrow, and the other hybrids' 5 to 16% too wide. Oxides' gaps may be further off.", "relaxation_energies": "Missed. 20 were too large by 0.17 eV on average (53% of the measured mean), as an offset and not a factor, and the other hybrids' were larger still. In GaN about 0.07 eV of that comes from how the measured ones are defined. Changes within a host were good to 28%, and those over 0.1 eV had the right sign in 96% of pairs. Ten phonon energies were 37% too low, largely as they leave out the ions beyond the cell.", "light": "Missed. All 16 energies were too low, by 0.45 eV on average (17%; DD-r²SCAN's missed by 12% and HISS's by 11%) and by up to 1.3 in ZnO, though changes over 0.2 eV within a host all had the right sign. Ten widths in GaN were within 11% on average, but their order was unreliable.", "cross_sections": "Missed badly. 30 of 44 got a value. The 16 that release under three times their relaxation energy were off by a median factor of 10, and by up to 10⁵. The other 14 were off by a median factor of about 6,000, and by up to 10¹⁰ or more, nearly all too low, as were all 7 at attractive centres.", "barriers": "Missed. The cross-sections' own had a value for only 11, which missed by 0.02 eV on average, or as much as their size. Of the 16 classical barriers on the curves, 8 were under 0.1 eV, and the rest were 0.12 to 2.3 eV. So a high barrier or a small cross-section here doesn't show that the real capture is slow."}, "known_error": "A random sample, of 69 levels of 25 defects, was repeated in HSE06 in a cell about twice as large, at one k-point. In gaps over 2 eV the levels moved by 0.3% of the gap on average, the relaxation energies by 1.5% of their mean and the barriers by 5% of theirs. In narrower gaps those were 1.3%, 7% and 27%, the last mostly in a few cases. Cross-sections typically moved under twofold, but at worst by over 10⁵ (in Ge). By the later, fuller set of those repeats, about one in nine distances between the minima, and one in seven Huang–Rhys factors, moved by 10% or more. Searching 26 crossings in all coordinates changed their barriers by about 20% of their mean, and lowered 5 by over 0.1 eV. In a small cell, VASP's HSE06 repeated 172 sums of the two relaxation energies to 0.3% of their mean in the wider gaps, and to 0.5% in the narrower. In one more it ended in another electronic state, and was 55% higher. A barrier that rests on an extended curve is rough. Searching 47 defects again, with three times the random moves, found a state that was over 0.1 eV lower at 5 of their 154 stable charges (3%), all in oxides.", "definitions": "Q is the mass-weighted distance along the straight line from the higher charge's minimum (x = 0) to the lower's (x = 1). A charge's relaxation energy is its energy at the other's structure above its own minimum. Its phonon energy is from the cell's curvature along Q about that minimum, and its Huang–Rhys factor counts the phonons in its relaxation. A barrier on the curves is the least classical energy at which the two states meet, with the carrier at its band's edge. Tunnelling or a crossing off the line can make a real activation energy far lower, and a repulsive centre's field adds to it. Marcus's is (released − λ)²/4λ, for the mean relaxation energy λ, where the two are within twofold. A capture is inverted if it releases more than the final charge's relaxation energy. Light's energies are vertical ones, between the level and that band's edge. They're given where they lie in the gap and both charges keep the carrier on the defect, and don't show that it glows. A width is at half height, for a Gaussian. It takes one vibration along the line for all those in the cell, and so is narrower than they would give wherever soft and stiff ones both take part. A cross-section is for direct capture by many phonons alone, into one final structure, and is the coefficient over √(3kT/m), with the density-of-states mass. It leaves out capture through excited or hydrogen-like states, other vibrations, Auger capture and light, so a real one can be far larger. The carrier is taken to be in its band, though many oxides trap holes by themselves. A host's atom between the sites, with an empty site beside it, has sometimes just swung aside by about 1 Å, with its bonds whole. A small v is a vacancy.", "notes_with_values_in_HSE06_unless_they_name_another_method": ["In this host HSE06 traps a hole with no defect, about 0.18 eV from its band's edge. So a defect binds one only by as much as its level is deeper than that.", "Some of these results are doubtful; see the notes after them."], "band_gap_eV": {"HSE06": 5.29, "DD-r²SCAN": 6.01, "HISS": 6.14, "r²SCAN": 4.15}, "level_above_valence_band_eV": {"HSE06": 3.19, "DD-r²SCAN": 3.43, "HISS": 3.66, "r²SCAN": 2.31}, "distance_between_the_minima_u½Å": {"HSE06": 2.41, "DD-r²SCAN": 2.38, "HISS": 2.39, "r²SCAN": 2.35}, "longest_move_of_an_atom_Å": {"HSE06": 0.28, "DD-r²SCAN": 0.28, "HISS": 0.28, "r²SCAN": 0.27}, "part_of_each_relaxation_energy_from_ions_beyond_the_cell_eV": 0.27, "states": [{"charge": 4, "net_spin_μB": 0, "structure_in_HSE06": "One C lies between the sites, with 3 O at 1.27 to 1.28 Å and 3 Zr at 2.48 to 2.87 Å.", "relaxation_energy_eV": {"HSE06": 2.09, "DD-r²SCAN": 2.18, "HISS": 2.27, "r²SCAN": 1.94}, "phonon_energy_meV": {"HSE06": 51, "DD-r²SCAN": 53, "HISS": 54, "r²SCAN": 51}, "Huang_Rhys_factor": {"HSE06": 39.0, "DD-r²SCAN": 39.0, "HISS": 40.0, "r²SCAN": 36.0}}, {"charge": 3, "net_spin_μB": 1, "structure_in_HSE06": "One C lies between the sites, with 3 O at 1.36 Å and 3 Zr at 2.54 to 2.67 Å.", "relaxation_energy_eV": {"HSE06": 1.47, "DD-r²SCAN": 1.62, "HISS": 1.73, "r²SCAN": 1.33}, "phonon_energy_meV": {"HSE06": 52, "DD-r²SCAN": 55, "HISS": 56, "r²SCAN": 51}, "Huang_Rhys_factor": {"HSE06": 26.0, "DD-r²SCAN": 28.0, "HISS": 29.0, "r²SCAN": 24.0}}], "electron_capture": {"reaction": "C_i(+4) + e⁻ → C_i(+3)", "centre": "attractive", "energy_released_eV": {"HSE06": 2.1, "DD-r²SCAN": 2.58, "HISS": 2.48, "r²SCAN": 1.84}, "barrier_rests_on_an_extended_curve_in": "HSE06 and r²SCAN", "barrier_on_the_curves_eV": {"HSE06": "0.1 to 0.2, by where the extension begins", "DD-r²SCAN": "not found, as the level stops moving", "HISS": "not found, as the level stops moving"}, "Marcus's_barrier_eV": {"HSE06": 0.01, "DD-r²SCAN": 0.06, "HISS": 0.03, "r²SCAN": 0.01}, "emitted_light_eV": {"HSE06": 0.63, "DD-r²SCAN": 0.96, "HISS": 0.75, "r²SCAN": 0.52}, "its_width_at_0_K_eV": {"HSE06": 0.46, "DD-r²SCAN": 0.49, "HISS": 0.51}, "absorbed_light_that_frees_the_carrier_eV": {"HSE06": 4.2, "DD-r²SCAN": 4.76, "HISS": 4.75, "r²SCAN": 3.79}, "doubts_on_the_cross_section": "An attractive centre often captures much faster through its hydrogen-like states. A value over 1.4e-14 cm² passes what s-wave scattering allows at 300 K, so it only shows that the capture is very fast.", "direct_multiphonon_cross_section_at_300_K_cm²": {"r²SCAN": 1e-13}, "in_HSE06": {"coupling_eV_per_u½Å": 0.037, "coupling_taken_at": "C_i(+3)", "Sommerfeld_factor_at_300_K": 39.0}}, "hole_capture": {"reaction": "C_i(+3) + h⁺ → C_i(+4)", "centre": "repulsive", "energy_released_eV": {"HSE06": 3.19, "DD-r²SCAN": 3.43, "HISS": 3.66, "r²SCAN": 2.31}, "barrier_on_the_curves_eV": {"r²SCAN": 0.02}, "Marcus's_barrier_eV": {"HSE06": 0.28, "DD-r²SCAN": 0.31, "HISS": 0.34, "r²SCAN": 0.07}, "emitted_light_eV": {"HSE06": 1.09, "DD-r²SCAN": 1.25, "HISS": 1.39, "r²SCAN": 0.37}, "its_width_at_0_K_eV": {"HSE06": 0.78, "DD-r²SCAN": 0.8, "HISS": 0.83}, "absorbed_light_that_frees_the_carrier_eV": {"HSE06": 4.66, "DD-r²SCAN": 5.05, "HISS": 5.39, "r²SCAN": 3.64}, "doubts_on_the_cross_section": "A point charge overstates the repulsion of so heavy or weakly screened a carrier.", "direct_multiphonon_cross_section_at_300_K_cm²": {"HSE06": 1.8e-23, "DD-r²SCAN": 6.2e-24, "HISS": 3.2e-24, "r²SCAN": 5.6e-22}, "its_range_among_the_hybrids_in_decades": 0.8, "in_HSE06": {"coupling_eV_per_u½Å": 0.011, "coupling_taken_at": "C_i(+4)", "Sommerfeld_factor_at_300_K": 4.4e-07, "coefficient_at_300_K_cm³_per_s": 1.2e-16, "cross_section_cm²": {"150 K": "under 1e-24", "450 K": 2.8e-22}, "its_activation_energy_near_300_K_eV": 0.18}}, "agreement_between_methods": {"the_level_lies": {"in the gap's upper half": "HSE06, DD-r²SCAN, HISS and r²SCAN"}, "the_electron's_capture_is": {"inverted": "HSE06, DD-r²SCAN, HISS and r²SCAN"}, "the_hole's_capture_is": {"inverted": "HSE06, DD-r²SCAN, HISS and r²SCAN"}, "range_of_λ_among_the_hybrids_as_percent_of_its_mean": 11}, "atoms_in_HSE06": {"orbital_that_takes_the_carrier": "By Löwdin's projections at x = 0.5 and one k-point, which can make like atoms differ, it has 42% on C1 (mostly p), 10% on O1 (mostly p), 9% on O3 (mostly p) and 9% on O2 (mostly p), and 1% on the half of the atoms that is furthest from the defect.", "bonds_and_near_distances_that_change_most_Å_from_+4_to_+3": ["Zr3–C1 2.875 → 2.673", "Zr5–O1 2.661 → 2.500", "Zr1–O3 2.389 → 2.253", "Zr2–C1 2.755 → 2.646", "O2–Zr4 2.514 → 2.409", "C1–O1 1.270 → 1.360"], "columns": "atom | place at x = 0, in Å from the defect's middle | move to x = 1, in Å | moments at x = 0 and 1, in μB | Bader charges likewise", "nearest_atoms": ["C1 | 0.00 0.00 0.00 | -0.26 0.10 -0.05 | 0.00 0.44 | 2.37 1.63", "O1 | 0.30 1.23 0.02 | -0.03 0.12 -0.06 | 0.00 0.10 | -1.31 -1.29", "O2 | -0.23 -0.73 1.01 | 0.06 -0.02 -0.01 | 0.00 0.12 | -1.33 -1.29", "O3 | 0.01 -0.58 -1.14 | 0.03 0.03 -0.07 | 0.00 0.11 | -1.31 -1.29", "Zr1 | 2.11 0.56 -1.18 | -0.10 -0.03 0.07 | 0.00 0.02 | 2.67 2.70", "O4 | 2.43 -0.92 0.33 | 0.03 -0.02 0.02 | 0.00 0.00 | -1.38 -1.38", "Zr2 | -1.38 -2.31 -0.61 | 0.02 0.06 0.00 | 0.00 0.02 | 2.71 2.72", "Zr3 | -1.79 0.26 2.23 | 0.03 -0.03 -0.07 | 0.00 0.04 | 2.73 2.73", "Zr4 | 1.40 -2.55 1.64 | -0.03 0.04 -0.02 | 0.00 0.02 | 2.72 2.73", "Zr5 | -1.37 3.21 -0.60 | 0.03 -0.02 0.01 | 0.00 0.01 | 2.71 2.72"]}, "curves_in_HSE06": {"columns": "x | Q in u½Å | the cell's energy in eV above its own minimum, of C_i(+4) | of C_i(+3). Brackets mark a point that the curve leaves out, as one charge's electrons are changing their state there or before it, and a dash one that wasn't obtained.", "points": ["-1.24 | -2.97 | 2.589 | –", "-0.90 | -2.15 | 1.391 | –", "-0.58 | -1.39 | 0.593 | (2.144)", "-0.28 | -0.66 | 0.137 | (1.605)", "0.00 | 0.00 | 0.000 | 1.203", "0.25 | 0.60 | 0.115 | 0.811", "0.50 | 1.20 | 0.462 | 0.413", "0.75 | 1.81 | 1.037 | 0.113", "1.00 | 2.41 | 1.824 | 0.000", "1.28 | 3.09 | 2.936 | 0.158", "1.55 | 3.73 | 4.136 | 0.600", "1.84 | 4.43 | (5.486) | 1.387", "2.16 | 5.21 | (6.834) | 2.570"]}, "host_crystal": {"primitive_cell_Å": ["5.1534 0.0000 -0.0098", "0.0000 5.2249 0.0000", "-0.8617 0.0000 5.2606"], "supercell_matrix": [[-1, -2, -1], [1, -2, 1], [-2, 1, 1]], "nearest_image_Å": 12.5, "means_over_directions_in_r²SCAN": {"optical_permittivity": 4.86, "static_permittivity": 20.1, "mean_longitudinal_optical_phonon_meV": 87}, "masses_of_one_band_and_valley_in_HSE06": {"electron": {"density_of_states": 3.1, "harmonic_mean": 1.4}, "hole": {"density_of_states": 3.3, "harmonic_mean": 2.6}}}, "notes_on_the_results": {"notes_with_values_in_HSE06_unless_they_name_another_method": ["This C_i(+3) lies 0.12 eV above the lowest that was found at that charge, and so is metastable. The level between the two charges' lowest states is at 3.07 eV from the valence band's edge.", "C_i(+3) is never the lowest charge (a negative U), by at least 0.59 eV: +4 and +2 are equal at 2.48 eV from the valence band's edge.", "In DD-r²SCAN and HISS the level stops moving along the line before it reaches the conduction band. An excited state, which an extended curve may follow, or other motions could still take it there, so this doesn't show that electrons are captured slowly."]}, "run_times": ["HSE06 relaxation and search for lower electronic states in our DFT code, 4 runs (145 atoms): 22 to 28 s each on one H100.", "HSE06 in our DFT code: both charges' relaxations, the points of both curves, and the searches for lower electronic states (145 atoms): 160 s on one H100.", "HSE06 relaxation of the perfect supercell, and band edges in the primitive cell, in our DFT code (144 atoms): 16 s on one H200.", "HSE06 electron–phonon couplings with the band edges in our DFT code (145 atoms): 125 s on one H100.", "DD-r²SCAN in our DFT code: both charges' relaxations, the points of both curves, and the searches for lower electronic states (145 atoms): 205 s on one H100.", "DD-r²SCAN relaxation of the perfect supercell, and band edges in the primitive cell, in our DFT code (144 atoms): 24 s on one H200.", "HISS in our DFT code: both charges' relaxations, the points of both curves, and the searches for lower electronic states (145 atoms): 213 s on one H100.", "HISS relaxation of the perfect supercell, and band edges in the primitive cell, in our DFT code (144 atoms): 33 s on one H200.", "r²SCAN in our DFT code: both charges' relaxations, the points of both curves, and the searches for lower electronic states (145 atoms): 638 s on 32 vCPUs (AMD EPYC).", "r²SCAN relaxation of the perfect supercell, and band edges in the primitive cell, in our DFT code (144 atoms): 12 s on 32 vCPUs (AMD EPYC)."]}